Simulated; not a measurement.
{"formula": "Y2Cu2Ge3", "space_group": "Cmcm", "property": "optical response and colour of a metal", "method": {"name": "r²SCAN", "program": "dft", "known_error": "In our tests on 21 metals, its reflectance near 633 nm missed the measured one by 4 percentage points in the median, but by 19 to 28 in copper, TiN and AuAl₂, and in an earlier test by 38 in VN."}, "notes": ["The spectrum is that of independent particles, without local fields or spin–orbit coupling. The free electrons' damping isn't calculated, but taken as 0.1 eV. The transitions between bands are smeared by 0.1 eV, and their lifetimes, which would smooth peaks and dips, are left out.", "A reflectance is a flat surface's at normal incidence, and the colour is that of its mirror reflection in daylight. They and ε are means over polarisations. The film is free-standing and has that mean ε, and the sunlight is AM1.5G. The sphere is far smaller than the wavelength, and a value for a range is a mean over photon energy.", "r²SCAN puts the filled d bands of Cu too high, so any transitions from them begin too low, in a true metal by some tenths of an eV.", "The lowest plasmon is taken as the first energy at which ε₁ rises through zero with an ε₂ under 2, or under 5 if that zero is sharp. The strongest peak of energy loss can lie far higher. Over 8 eV ε₁ often grazes zero, so the plasmon can be many eV wide, and another zero could have counted. Its energy hasn't been tested against measurement."], "structure": {"cell": {"a": 4.23, "b": 17.967, "c": 6.691}, "sites": [["Y", "4c", 0, 0.0516, 0.25], ["Y", "4c", 0, 0.8423, 0.25], ["Cu", "8f", 0, 0.3076, 0.5615], ["Ge", "4c", 0, 0.2223, 0.25], ["Ge", "8f", 0, 0.4351, 0.0618]], "relaxed_in": "r²SCAN", "starting_structure": "a calculated one from the Alexandria database"}, "values": {"unscreened_plasma_energy_of_free_electrons_eV": 2.92, "least_unscreened_plasma_energy_over_polarisations_eV": 1.95, "polarisation_of_plasmon_and_onset": "along a", "lowest_plasmon_eV": 15.6, "interband_onset_eV": null, "reflectance_percent": {"450 nm": 50, "550 nm": 51, "633 nm": 48, "650 nm": 48}, "permittivity_at_633_nm": {"ε1": 8.5, "ε2": 19}, "interband_ε2": {"0.5 eV": 33, "0.75 eV": 30, "1 eV": 23, "1.25 eV": 19, "1.5 eV": 22, "2 eV": 19, "3 eV": 18, "5 eV": 9.2}, "colour_CIELAB": {"L*": 76, "a*": -2, "b*": -1, "C*": 2}, "sunlight_absorbed_by_an_opaque_piece_percent": 48, "daylight_through_a_10_nm_film_percent": 21, "width_of_hyperbolic_range_eV": 0.0, "absorption_of_a_small_sphere_in_water_um2_per_um3": {"400 to 700 nm": 12, "700 to 1350 nm": 5.2}, "mean_interband_ε2_from_800_to_2500_nm": 24}, "ground_state": {"method": "r²SCAN", "program": "dft", "energy_above_hull_meV_per_atom": 12, "magnetic_order": "none"}, "notes_on_the_results": {"notes": ["The free electrons' plasma energy is 2.92 eV (3.4 along a, 1.9 along b and 3.2 along c). The plasmon is given for light polarised along a, where the crystal conducts best. That polarisation's ε₁ first rises through zero at 1.17 eV, but with an ε₂ of 18 that is too damped to count as a plasmon. The lowest zero that is sharp, or has little loss, is the plasmon at 15.60 eV.", "For light polarised along a, the ε₂ of the transitions between bands is already over 1 at 0.3 eV, the lowest energy that is looked at, so no onset is given. A clear window, in which it stays under 1 just above the plasmon, is looked for only where the plasmon lies under 5 eV.", "At 633 nm, depending on the polarisation, it reflects 43% along a, 50% along b and 50% along c, a contrast of 8 points by the unrounded values.", "The absorption of a small sphere of it in water has no strong, clear peak between 0.5 and 5 eV, but rises to 57 μm² per μm³ by 5 eV. The sphere's plasmon needs ε₁ near −3.5 and a small ε₂.", "From 2.75 eV to 3.80 eV, ε₁ is negative for one polarisation and positive for another, and that is the widest of several such stretches. But to count as hyperbolic it has to be larger in size than ε₂ in both, and no such range is 0.05 eV wide. Within that stretch it comes nearest at 3.50 eV, where ε is 3.0 + 14i along a, −1.5 + 15i along b and −3.2 + 15i along c."]}, "run_times": {"this_property": ["r²SCAN single point with independent-particle optics (14 atoms, 288 k-points, 199 bands, k·p interpolation between the k-points): 3.7 min on 4 vCPUs (AMD EPYC)."]}}